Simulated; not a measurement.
{"formula": "CrPSe3S", "space_group": "C2/m", "property": "phonon spectrum", "method": {"name": "harmonic phonons by finite displacements in r²SCAN+rVV10", "program": "The DFT code for the forces and phonopy 4.13 for the interpolation, with our own scripts for the force constants and sums", "known_error": "In our tests of r²SCAN on magnetic insulators, mostly with a U, the highest optical frequency at Γ, without any longitudinal shift, was typically 1% from the measured one and at worst 35% (17 crystals), and the entropy, which lacks the spins' part, up to 22% too low (4)."}, "notes": ["The force constants are from frozen waves at 6 distinct wavevectors, on a superlattice that is at least 12 Å across.", "The LO–TO splitting is from Born charges and ε∞ found by perturbation theory with PBEsol+U, on the crystal as relaxed in PBEsol+U, with a U of 2.8 eV on Cr, so the longitudinal modes and the highest frequency are less sure than the rest.", "The optical frequencies at Γ are without the shift of the longitudinal modes.", "The sums over the modes are given whether or not the crystal survives to each temperature, and leave out anharmonicity, thermal expansion and the spins' part.", "An instability between the calculated wavevectors could be missed, as could a weak one to a uniform strain.", "The Debye temperature is that of a Debye spectrum with the same mean frequency, and can lie far from the usual one, which rests on the sound waves.", "The dispersion's lines are in the reciprocal axes of the conventional cell, and run from Γ up to the wave that doubles the primitive cell. A point with * is interpolated, which is least sure for the lowest branches, and can make a real mode imaginary. At ζ = 0 the longitudinal modes have their shift for that direction.", "Wavevectors q are in the reciprocal axes of the conventional cell.", "The remaining notes are on the crystal's structure and ground state.", "Without a U, the gap in r²SCAN+rVV10 of a compound with moments on an open d shell can be several times too narrow.", "r²SCAN+rVV10 can choose the wrong magnetic order, or give one to a crystal that really has none."], "caution": "Some of these results are doubtful; see the notes after them.", "structure": {"cell": {"a": 11.249, "b": 7.478, "c": 6.41, "beta": 92.38}, "sites": [["Cr", "4g", 0, 0.2486, 0], ["P", "4i", 0.2905, 0, 0.1606], ["Se", "4i", 0.3721, 0, 0.8448], ["Se", "8j", 0.1341, 0.2581, 0.696], ["S", "4i", 0.1052, 0, 0.1846]], "relaxed_in": "r²SCAN+rVV10", "starting_structure": "a calculated one from the Open Quantum Materials Database"}, "values": {"has_imaginary_modes": false, "highest_frequency_cm-1": 487, "optical_frequencies_at_gamma_cm-1": [55, 81, 82, 89, 106, 124, 125, 133, 133, 139, 154, 157, 162, 183, 186, 192, 205, 208, 210, 242, 244, 254, 284, 287, 287, 296, 299, 421, 427, 453, 456, 460, 464], "highest_longitudinal_frequency_at_gamma_cm-1": 479, "frequencies_at_zone_boundary_cm-1": {"q = (0, 0, 1/2)": [18, 33, 46, 65, 74, 79, 79, 98, 119, 128, 135, 136, 138, 156, 156, 161, 183, 187, 191, 205, 208, 210, 242, 243, 254, 283, 287, 289, 297, 298, 421, 429, 453, 457, 465, 465], "q = (1/2, 1/2, 0)": [48, 53, 54, 75, 77, 78, 87, 100, 109, 124, 133, 137, 141, 147, 160, 161, 182, 187, 196, 204, 206, 226, 238, 249, 261, 280, 285, 290, 292, 296, 422, 425, 450, 458, 460, 474], "q = (1/2, 1/2, 1/2)": [48, 56, 58, 72, 77, 80, 88, 98, 110, 119, 132, 138, 142, 149, 160, 161, 182, 186, 195, 205, 206, 226, 238, 249, 262, 281, 285, 290, 292, 295, 423, 426, 452, 454, 464, 468], "q = (1, 0, 1/2)": [52, 62, 71, 77, 85, 85, 89, 101, 108, 118, 120, 122, 153, 155, 156, 165, 182, 190, 206, 207, 209, 211, 255, 260, 263, 281, 283, 283, 287, 288, 425, 430, 447, 455, 459, 478], "q = (1, 0, 0)": [53, 62, 70, 79, 80, 82, 85, 97, 109, 119, 124, 127, 149, 156, 161, 163, 181, 193, 206, 208, 209, 211, 254, 259, 262, 282, 282, 283, 288, 290, 424, 428, 443, 457, 458, 487]}, "dispersion_cm-1": {"(ζ, 0, 0)": {"ζ = 0": [0, 0, 0, 55, 81, 82, 89, 106, 125, 127, 133, 135, 139, 154, 157, 162, 185, 186, 192, 205, 208, 210, 242, 244, 254, 284, 287, 287, 296, 303, 421, 428, 456, 460, 464, 479], "ζ = 1/2*": [33, 43, 61, 69, 81, 83, 91, 95, 110, 124, 131, 135, 144, 152, 160, 160, 183, 190, 201, 206, 208, 211, 248, 251, 256, 283, 284, 285, 293, 298, 423, 428, 448, 460, 461, 484], "ζ = 1": [53, 62, 70, 79, 80, 82, 85, 97, 109, 119, 124, 127, 149, 156, 161, 163, 181, 193, 206, 208, 209, 211, 254, 259, 262, 282, 282, 283, 288, 290, 424, 428, 443, 457, 458, 487]}, "(0, ζ, 0)": {"ζ = 0": [0, 0, 0, 55, 81, 82, 90, 106, 124, 125, 133, 135, 139, 154, 157, 162, 183, 186, 192, 205, 208, 210, 242, 244, 254, 287, 287, 290, 296, 299, 421, 427, 453, 456, 464, 472], "ζ = 1/2*": [38, 57, 66, 67, 77, 84, 91, 96, 110, 122, 127, 129, 143, 154, 160, 162, 184, 187, 195, 204, 206, 225, 238, 251, 259, 280, 287, 288, 291, 298, 423, 424, 451, 454, 464, 472], "ζ = 1": [53, 62, 70, 79, 80, 82, 85, 97, 109, 119, 124, 127, 149, 156, 161, 163, 181, 193, 206, 208, 209, 211, 254, 259, 262, 282, 282, 283, 288, 290, 424, 428, 443, 457, 458, 487]}, "(0, 0, ζ)": {"ζ = 0": [0, 0, 0, 55, 81, 82, 89, 106, 124, 125, 133, 133, 139, 154, 157, 162, 183, 186, 193, 205, 208, 210, 242, 244, 254, 284, 287, 288, 296, 299, 421, 428, 453, 456, 460, 464], "ζ = 1/4*": [13, 22, 31, 59, 78, 80, 85, 102, 121, 127, 134, 135, 139, 155, 159, 159, 183, 187, 192, 205, 208, 210, 242, 243, 254, 284, 287, 289, 296, 299, 421, 428, 453, 456, 463, 464], "ζ = 1/2": [18, 33, 46, 65, 74, 79, 79, 98, 119, 128, 135, 136, 138, 156, 156, 161, 183, 187, 191, 205, 208, 210, 242, 243, 254, 283, 287, 289, 297, 298, 421, 429, 453, 457, 465, 465]}}, "density_of_states": {"bin_width_cm-1": 25, "percent_of_modes": [0, 3, 7, 11, 6, 8, 8, 8, 9, 4, 4, 14, 0, 0, 0, 0, 3, 3, 9, 1]}, "mean_frequency_cm-1": 216, "mean_frequency_by_element_cm-1": {"Cr": 226, "P": 371, "Se": 148, "S": 253}, "debye_temperature_of_the_mean_frequency_K": 414, "widest_gap_cm-1": 118, "branch_groups": [{"branches": 16, "range_cm-1": [0, 166], "kinetic_energy_percent": {"Se": 82}}, {"branches": 6, "range_cm-1": [181, 226], "kinetic_energy_percent": {"Se": 42, "S": 33, "Cr": 20}}, {"branches": 3, "range_cm-1": [237, 263], "kinetic_energy_percent": {"Cr": 45, "Se": 28, "S": 25}}, {"branches": 5, "range_cm-1": [279, 303], "kinetic_energy_percent": {"Cr": 42, "S": 37, "Se": 15}}, {"branches": 2, "range_cm-1": [421, 430], "kinetic_energy_percent": {"P": 77, "Se": 20}}, {"branches": 4, "range_cm-1": [443, 487], "kinetic_energy_percent": {"P": 72, "S": 17}}], "zero_point_energy_meV_per_atom": 40.1, "vibrational_free_energy_meV_per_atom": {"50 K": 40, "100 K": 36, "200 K": 19, "298 K": -7, "600 K": -130, "1000 K": -352}, "vibrational_entropy_J_per_K_mol_atoms": {"50 K": 3.5, "100 K": 10.1, "200 K": 21.8, "298 K": 30.2, "600 K": 46.6, "1000 K": 59.2}, "isochoric_heat_capacity_J_per_K_mol_atoms": {"50 K": 6.3, "100 K": 13.3, "200 K": 19.9, "298 K": 22.3, "600 K": 24.2, "1000 K": 24.7}, "isochoric_specific_heat_at_298_K_J_per_g_K": 0.381, "mean_on_site_force_constant_N_per_m": {"Cr": 176, "P": 284, "Se": 138, "S": 139}, "rms_displacement_along_one_axis_at_298_K_Å": {"Cr": 0.095, "P": 0.097, "Se": 0.11, "S": 0.099}, "rms_displacement_along_one_axis_at_0_K_Å": {"Cr": 0.044, "P": 0.047, "Se": 0.045, "S": 0.051}, "rms_displacement_by_axis_at_298_K_Å": {"Cr": {"a": 0.08, "b": 0.091, "c": 0.111}, "P": {"a": 0.08, "b": 0.099, "c": 0.109}, "Se": {"a": 0.103, "b": 0.111, "c": 0.116}, "S": {"a": 0.081, "b": 0.097, "c": 0.116}}}, "ground_state": {"method": "r²SCAN+rVV10", "program": "dft", "energy_above_hull_meV_per_atom": 12, "magnetic_order": "antiferromagnetic"}, "notes_on_the_results": {"notes": ["The zone's boundary is listed only where a wave doubles the cell. The softest mode there has 69% of its kinetic energy on Se and 14% on Cr, and moves the atoms mostly along b.", "The displacements are rough, since they rest on long waves that slide layers, chains or molecules past one another.", "The forces are those of its calculated antiferromagnetic order at 0 K."]}, "run_times": {"this_property": ["r²SCAN+rVV10 single point, 92 runs (spin-polarised): from 45 s (24 atoms, 120 k-points) to 2.6 min (48 atoms, 60 k-points) on 16 vCPUs (AMD EPYC), summing to 2.7 h.", "PBEsol+U single point (24 atoms, 18 k-points, spin-polarised): 20 s on 4 vCPUs (AMD EPYC).", "PBEsol+U single point (24 atoms, 128 k-points, spin-polarised): 24 s on 16 vCPUs (AMD EPYC).", "PBEsol+U relaxation, 2 runs (24 atoms, spin-polarised): 21 s (75 k-points, 2 steps) and 37 s (42 k-points, 8 steps) on 16 vCPUs (AMD EPYC).", "PBEsol+U single point with band energies, 2 runs (24 atoms, 75 k-points, spin-polarised): 25 s (bands at 18 k-points) and 67 s (bands at 105 k-points) on 16 vCPUs (AMD EPYC).", "PBEsol+U DFPT permittivity and Born charges with their ground state (24 atoms, 75 k-points, further k-points of its own for the field's response, spin-polarised): 5.4 min on 16 vCPUs (AMD EPYC).", "phonopy, phonon spectrum and thermal properties from given force constants (12 atoms): 4 s on 4 vCPUs (AMD EPYC).", "phonopy, phonon density of states from given force constants (12 atoms): 3 s on 4 vCPUs (AMD EPYC).", "phonopy, phonon dispersion from given force constants (12 atoms): 2 s on 4 vCPUs (AMD EPYC).", "Together these used 45 vCPU-hours."]}}